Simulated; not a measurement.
{"material": "amorphous Si₃₆As₂₄Te₄₀", "nominal_atomic_percent": {"As": 24.0, "Si": 36.0, "Te": 40.0}, "how_its_cells_were_made": "A learned potential (a NEP) cooled 6 melts of about 100 atoms (starting temperature 1200 K) at 0.7 K/ps, under 0.3 GPa, and another, PET-MAD, annealed them. VASP, in r²SCAN+rVV10 without spin, then relaxed each glass's atoms and volume at 0 K. The melts were cooled under a load, which was chosen to bring six trial glasses near their measured densities. So fast a quench leaves more disorder than a real glass has, and the composition may really crystallise or unmix.", "cell": "Number 4 of 6. One cell's values scatter about the glass's.", "atoms_in_the_cell": {"As": 24, "Si": 36, "Te": 40}, "structure": {"method": "A learned potential's quench, last relaxed in r²SCAN+rVV10 by our DFT code.", "cubic_cell_side_angstrom": 14.67, "positions_angstrom": {"As": [[13.12, 7.6, 14.35], [10.52, 2.38, 0.31], [1.77, 3.15, 13.17], [9.93, 5.97, 1.04], [12.35, 11.3, 1.37], [5.52, 2.94, 3.32], [12.52, 5.52, 13.19], [13.36, 5.48, 8.27], [13.03, 12.11, 13.78], [5.73, 0.11, 0.29], [0.02, 11.76, 3.88], [6.97, 2.11, 5.18], [5.44, 2.52, 7.59], [2.1, 13.42, 6.86], [3.64, 4.64, 10.03], [4.48, 13.62, 3.7], [2.34, 10.86, 4.09], [10.21, 9.97, 1.54], [14.1, 1.21, 0.33], [2.94, 2.02, 4.94], [1.09, 0.96, 3.67], [1.15, 12.32, 1.73], [11.27, 13.75, 13.42], [0.31, 12.57, 9.95]], "Si": [[11.97, 0.48, 0.59], [10.24, 6.19, 13.33], [8.59, 3.89, 5.55], [1.41, 5.21, 10.56], [2.13, 9.81, 7.97], [5.81, 0.64, 2.61], [8.95, 3.86, 7.92], [13.42, 13.09, 8.3], [3.82, 3.26, 11.95], [2.08, 7.56, 7.45], [9.29, 6.14, 8.52], [5.57, 9.89, 8.52], [2.89, 11.26, 6.34], [5.66, 9.58, 1.84], [9.97, 0.25, 8.74], [8.22, 7.46, 6.87], [8.81, 9.78, 14.32], [3.27, 2.79, 8.62], [7.19, 2.87, 9.23], [11.71, 13.76, 9.74], [0.54, 13.78, 5.12], [3.34, 0.33, 0.44], [0.55, 6.83, 9.15], [7.12, 4.4, 11.08], [2.36, 8.53, 3.8], [2.49, 14.16, 2.45], [6.18, 12.4, 0.58], [0.13, 10.54, 8.9], [3.78, 14.62, 5.74], [14.66, 13.65, 0.12], [9.36, 2.61, 2.35], [11.32, 7.9, 1.26], [9.26, 11.27, 8.33], [14.07, 6.82, 1.72], [11.79, 4.45, 0.57], [6.15, 7.69, 7.98]], "Te": [[5.81, 4.18, 13.2], [1.03, 6.93, 5.24], [1.65, 5.78, 13.02], [8.05, 0.74, 10.3], [2.08, 13.84, 13.26], [10.74, 3.22, 4.37], [13.32, 0.12, 6.41], [7.35, 10.9, 9.93], [13.11, 10.88, 7.06], [3.58, 9.85, 10.04], [7.38, 4.1, 1.86], [12.63, 0.47, 11.67], [7.07, 8.07, 0.37], [5.43, 11.19, 6.37], [11.54, 13.5, 2.54], [3.07, 2.88, 0.75], [4.31, 6.35, 6.94], [5.61, 14.57, 7.51], [9.98, 8.56, 12.4], [1.48, 3.05, 6.88], [12.6, 7.91, 3.45], [9.4, 9.63, 6.33], [13.93, 4.31, 1.97], [10.81, 11.49, 10.37], [7.95, 6.2, 4.69], [11.51, 7.07, 9.35], [8.31, 0.44, 3.34], [2.39, 0.78, 9.83], [4.64, 0.96, 11.4], [7.13, 11.45, 2.73], [14.18, 3.62, 9.99], [14.42, 8.69, 10.64], [9.53, 4.23, 11.82], [7.97, 12.04, 13.49], [1.68, 7.89, 1.46], [11.05, 2.47, 8.14], [4.14, 10.92, 0.33], [7.36, 6.83, 10.18], [4.86, 8.01, 3.67], [9.32, 13.32, 6.85]]}}, "density": {"method": "The volume that VASP's r²SCAN+rVV10 gave after the learned potential's quench.", "known_error": "It was about 4% under the measured density in 32 chalcogenide glasses and films.", "g_per_cm3": 4.16}, "thermal_conductivity": {"method": "Calculated by the harmonic theory of Allen and Feldman, in r²SCAN+rVV10 without spin, by our plane-wave PAW DFT code. That relaxed the cell's atoms again at its volume, to 0.003 eV/Å, and found its force constants by perturbation theory, at 300 eV and Γ. They were interpolated to 4×4×4 wavevectors, with the long-ranged forces of the Born charges. A mode's diffusivity sums its couplings to the others by the heat flux, and we gave that sum's delta function a Gaussian's standard deviation of 0.46 meV, which is four spacings of the lower half of the modes. The modes have Bose–Einstein statistics, and the structure is frozen at every temperature. Anharmonicity, the long free paths of sound waves, any electrons' heat and a film's interfaces are left out.", "known_error": "It usually reads low, and it failed its check on changes. For about 35 chalcogenide glasses and films at room temperature, it gave a median of about 0.75 of the measured value, and 0.6 to 1.15 for eight in ten. Most bulk selenides read about 0.7, as did Ge₂Sb₂Te₅, the best-measured film, while one laboratory's films and two Te-rich glasses mostly read high. It followed the changes among bulk Ge–Ga–Se glasses, but among like tellurides it did worse than assuming none. Other temperatures are unchecked, and many such glasses soften or crystallise below 600 K.", "at_300_k_w_per_m_k": 0.133, "along_x_y_and_z_at_300_k_w_per_m_k": [0.152, 0.134, 0.114], "by_temperature_w_per_m_k": {"100 K": 0.116, "150 K": 0.125, "200 K": 0.129, "250 K": 0.132, "300 K": 0.133, "400 K": 0.135, "500 K": 0.136, "600 K": 0.136}}, "dielectric_response": {"method": "Perturbation theory in r²SCAN+rVV10 by our DFT code, on one shifted k-point, with the ions' part from the harmonic modes at Γ. One soft mode can dominate that part in a cell.", "known_error": "These weren't checked against measurements, and defect levels in a quenched cell's gap can inflate them. In 99 chalcogenide cells the electronic constant was a median 6% above that of a method in VASP, and the static one 9%. In this cell, the program warned that the k-points may be too few for this response.", "electronic_dielectric_constant": 9.47, "static_dielectric_constant": 11.8, "mean_born_charges_e": {"As": -0.46, "Si": 1.41, "Te": -0.99}}, "run_times": ["r²SCAN+rVV10 relaxation, perturbation theory with a field and Allen–Feldman sums in our DFT code (100 atoms): 797 s on 16 vCPUs (AMD EPYC)."]}